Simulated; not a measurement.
{"formula": "Rb4AuH3", "space_group": "Pmmm", "property": "Mössbauer parameters", "of": {"nucleus": "197Au"}, "method": {"name": "r²SCAN+rVV10", "program": "dft", "known_error": "Those of linear gold(I) were 11 to 38% too small, and those of square-planar gold(III) up to 1.9 mm/s off, most of all where the measured one is near zero."}, "notes": ["Spin–orbit coupling is left out, which can move the gradients at and beside Au. In our tests it moved some heavy elements' by next to nothing, and Bi's in Bi₂Se₃ by over half.", "The line was fitted to shifts from −1.47 to +2.45 mm/s, so one outside that range may be further off.", "The remaining notes are on the crystal's structure and ground state.", "The gap in r²SCAN+rVV10 is typically 20 to 30% too narrow, by our tests.", "With spin–orbit coupling a gap in r²SCAN+rVV10 is usually too narrow, so it needn't be nearer the real one than the gap without."], "values": {"sites": {"Au": {"isomer_shift_mm_per_s": null, "quadrupole_splitting_mm_per_s": -0.34, "Vzz_1e21_V_per_m2": -3.07, "asymmetry": 0.5, "Vzz_axis": "along a"}}}, "structure": {"cell": {"a": 4.311, "b": 6.395, "c": 8.932}, "sites": [["Rb", "1a", 0, 0, 0], ["Rb", "1c", 0, 0, 0.5], ["Rb", "2t", 0.5, 0.5, 0.284], ["Au", "1e", 0, 0.5, 0], ["H", "1g", 0, 0.5, 0.5], ["H", "2s", 0.5, 0, 0.263]], "relaxed_in": "r²SCAN+rVV10", "starting_structure": "a calculated one from the Alexandria database"}, "ground_state": {"method": "r²SCAN+rVV10", "program": "dft", "energy_above_hull_meV_per_atom": 63, "magnetic_order": "none"}, "notes_on_the_results": {"notes": ["The parameters are for atoms at rest. Velocities are for the γ ray of 77.3 keV. The splitting has the sign of eQVzz, for the ground level's tabulated quadrupole moment Q of +547 mb (Stone, IAEA, INDC(NDS)-0833, 2021).", "At Au the isomer shift comes out as +9.44 mm/s.", "By Löwdin's projections in the DFT code, Au's d orbitals hold 9.96 electrons, and dxy + dx²−y² − (dxz + dyz)/2 − dz² is 0.00, with z along the axis of Vzz. These counts move charge from anions to cations, so they compare only between sites with like neighbours, and to about 0.03 electron. A positive imbalance makes Vzz more positive, but uneven p orbitals, which aren't counted, often outweigh it.", "The isomer shift is against a source in Pt, from the density at the nucleus by a straight line that is fitted to the measured shifts of 12 sites. It misses those by nearly a fifth of their range, so the shift isn't given as a value."]}, "run_times": {"this_property": ["r²SCAN+rVV10 single point with electric field gradients (8 atoms, 144 k-points): 12 s on 4 vCPUs (Intel Xeon).", "r²SCAN+rVV10 single point (8 atoms, 144 k-points): 21 s on 4 vCPUs (Intel Xeon).", "Together these used 2.2 vCPU-minutes."]}}